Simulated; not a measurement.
{"formula": "LiMn2(P2O7)2", "space_group": "P1", "property": "Bader charges", "method": {"name": "r²SCAN+U (U = 1.7 eV on Mn), with Bader's analysis of the density", "program": "our DFT code", "known_error": "In our tests on over 100 crystals, our DFT code's and VASP's mean charges of an element differed by 0.01 e in the median, and by about 0.3 e at most, in perchlorates, where our DFT code's match a calculation with all the electrons."}, "notes": ["Sites are numbered by element in the order of the structure's list, and are given only where an element's atoms differ by 0.05 e or more.", "A Bader charge is not an oxidation state: in a salt it's usually smaller, and in an alloy it also counts how the atoms share the space.", "Our own script averages the atoms' charges, and gives any maximum of the density on a bond between two like atoms of a non-metal or metalloid to those atoms.", "The remaining notes are on the crystal's structure and ground state.", "In our tests on oxides, the gap in r²SCAN with a U missed measured ones by 0.5 eV on average, and was about as often too wide as too narrow.", "r²SCAN+U can choose the wrong magnetic order, or give one to a crystal that really has none."], "caution": "The crystal's structure or ground state is in some doubt; see the notes after the results.", "values": {"mean_charges_e": {"Li": 0.92, "Mn": 2.06, "P": 3.88, "O": -1.47}, "charges_of_unlike_sites_e": {"Mn1": 2.13, "Mn2": 1.99, "P1": 3.9, "P2": 3.89, "P3": 3.88, "P4": 3.85, "O1": -1.6, "O2": -1.35, "O3": -1.49, "O4": -1.44, "O5": -1.54, "O6": -1.58, "O7": -1.42, "O8": -1.41, "O9": -1.56, "O10": -1.45, "O11": -1.42, "O12": -1.43, "O13": -1.42, "O14": -1.45}, "mean_basin_volumes_Å3": {"Li": 3.6, "Mn": 7.3, "P": 2.8, "O": 15.5}}, "structure": {"cell": {"a": 4.922, "b": 6.238, "c": 8.85, "alpha": 102.89, "beta": 101.19, "gamma": 103.38}, "sites": [["Li", "1a", 0.0208, 0.0052, 0.0056], ["Mn", "1a", 0.4567, 0.4245, 0.3364], ["Mn", "1a", 0.8782, 0.898, 0.5985], ["P", "1a", 0.0323, 0.4227, 0.5882], ["P", "1a", 0.288, 0.8865, 0.3326], ["P", "1a", 0.423, 0.837, 0.8219], ["P", "1a", 0.913, 0.467, 0.1061], ["O", "1a", 0.0807, 0.7422, 0.1599], ["O", "1a", 0.1608, 0.3509, 0.1468], ["O", "1a", 0.1211, 0.9118, 0.4561], ["O", "1a", 0.199, 0.3976, 0.4614], ["O", "1a", 0.1753, 0.9476, 0.8159], ["O", "1a", 0.2449, 0.5623, 0.7551], ["O", "1a", 0.4437, 0.1096, 0.3061], ["O", "1a", 0.5069, 0.7485, 0.3672], ["O", "1a", 0.6185, 0.8802, 0.982], ["O", "1a", 0.5709, 0.8765, 0.6903], ["O", "1a", 0.7359, 0.4412, 0.2268], ["O", "1a", 0.7751, 0.3875, 0.934], ["O", "1a", 0.8037, 0.5522, 0.5435], ["O", "1a", 0.8682, 0.1997, 0.6053]], "relaxed_in": "r²SCAN+U (U = 1.7 eV on Mn)", "starting_structure": "a calculated one from the Materials Project"}, "ground_state": {"method": "r²SCAN+U", "program": "our DFT code", "energy_above_hull_meV_per_atom": 78, "magnetic_order": "ferromagnetic", "kind_of_order_is_decided_in_this_method": false}, "notes_on_the_results": {"notes": ["The remaining notes are on the crystal's structure and ground state.", "The crystal's relaxation moved far from the starting structure.", "The magnetic order is undecided, since the lowest states are too close to rank with confidence.", "The gap depends on the order: in r²SCAN+U and on the same k-points, another state, with opposed spins and no net moment, has a gap that is 0.13 eV wider."]}, "run_times": {"this_property": ["Our DFT code, r²SCAN+U single point with Bader charges (21 atoms, 192 k-points, spin-polarised): 2.3 min on 16 vCPUs (Intel Xeon)."]}}